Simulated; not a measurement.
{"formula": "C18H14Cl2OTi", "space_group": "P-1", "property": "effective masses", "method": {"name": "r²SCAN+rVV10 without spin–orbit coupling or phonons, as the bare bands' conductivity masses, averaged over each edge's carriers at 300 K", "program": "The DFT code and BoltzTraP2 26.3.1"}, "notes": ["A carrier's mass is the harmonic mean over directions.", "The distance to the next band is the least at one k-point, among the states within 0.1 eV of the edge.", "A density-of-states mass gives the effective density of states at 300 K, and can lie under the conductivity mass where a band isn't parabolic.", "Values are capped at 50 mₑ. A heavier mass is only rough, and the interpolation's noise can make it far too light.", "Coordinates of k are in the reciprocal axes of the conventional cell.", "The remaining notes are on the crystal's structure and ground state.", "In a crystal of molecules, the gap in r²SCAN+rVV10 was typically 35 to 45% narrower than by G₀W₀ in our tests."], "caution": "Some of these results are doubtful; see the notes after them.", "values": {"electron_mass_mₑ": "over 50", "electron_masses_by_direction_mₑ": {"at 6° from c": "over 50", "at 16° from [1−10]": "over 50", "at 18° from [110]": "over 50"}, "electron_density_of_states_mass_mₑ": 20, "effective_density_of_conduction_states_at_300_K_per_cm3": 2.3e+21, "conduction_bottom_at": "zone-boundary point k = (0.5, 0.5, 0.5)", "distance_to_the_next_conduction_band_eV": 0.0, "hole_mass_mₑ": 16, "hole_masses_by_direction_mₑ": {"at 7° from a": 6.5, "at 10° from b": 31, "at 2° from the normal to the ab plane": "over 50"}, "hole_density_of_states_mass_mₑ": 9.0, "effective_density_of_valence_states_at_300_K_per_cm3": 6.8e+20, "valence_top_at": "zone-boundary point k = (0, 0, 0.5)", "distance_to_the_next_valence_band_eV": 0.04}, "structure": {"cell": {"a": 7.007, "b": 9.516, "c": 12.164, "alpha": 74.92, "beta": 81.36, "gamma": 86.77}, "sites": [["Ti", "2i", 0.087, 0.4584, 0.2252], ["H", "2i", 0.0211, 0.0863, 0.8212], ["H", "2i", 0.0028, 0.3941, 0.5816], ["H", "2i", 0.0069, 1.0047, 0.3309], ["H", "2i", 0.1569, 0.3293, 0.9237], ["H", "2i", 0.17, 0.0585, 0.024], ["H", "2i", 0.1844, 0.029, 0.4854], ["H", "2i", 0.2384, 0.61, 0.5766], ["H", "2i", 0.3376, 0.5673, 0.7872], ["H", "2i", 0.3861, 0.0836, 0.8395], ["H", "2i", 0.4088, 0.672, 0.2603], ["H", "2i", 0.417, 0.3061, 0.5841], ["H", "2i", 0.4715, 0.8707, 0.5302], ["H", "2i", 0.4453, 0.1346, 0.2071], ["H", "2i", 0.4967, 0.6222, 0.9304], ["C", "2i", 0.045, 0.3133, 0.7648], ["C", "2i", 0.0708, 0.4064, 0.6523], ["C", "2i", 0.0786, 0.8198, 0.1937], ["C", "2i", 0.1326, 0.9359, 0.3501], ["C", "2i", 0.1541, 0.3709, 0.8322], ["C", "2i", 0.1953, 0.5199, 0.6498], ["C", "2i", 0.1941, 0.8362, 0.2856], ["C", "2i", 0.2048, 0.828, 0.0795], ["C", "2i", 0.2327, 0.9494, 0.4373], ["C", "2i", 0.2482, 0.4969, 0.7606], ["C", "2i", 0.2393, 0.9629, 0.0015], ["C", "2i", 0.2966, 0.7055, 0.0501], ["C", "2i", 0.3579, 0.7499, 0.3097], ["C", "2i", 0.361, 0.9772, 0.8982], ["C", "2i", 0.3947, 0.8622, 0.4614], ["C", "2i", 0.4247, 0.7193, 0.9484], ["C", "2i", 0.4558, 0.855, 0.8721], ["C", "2i", 0.4573, 0.7626, 0.3971], ["O", "2i", 0.2633, 0.57, 0.1192], ["Cl", "2i", 0.0314, 0.2758, 0.1483], ["Cl", "2i", 0.2602, 0.3485, 0.3674]], "relaxed_in": "r²SCAN+rVV10", "starting_structure": "a measured one from the Crystallography Open Database"}, "ground_state": {"method": "r²SCAN+rVV10", "program": "dft", "energy_above_hull_meV_per_atom": 168, "magnetic_order": "none"}, "notes_on_the_results": {"notes": ["Electrons, whose edge lies at the zone-boundary point k = (0.5, 0.5, 0.5): 52 mₑ at 6° from c, 150 at 16° from [1−10] and 450 at 18° from [110], with a harmonic mean of 110. Their density-of-states mass, with all bands and valleys, is 20.1 mₑ. At the edge's own wavevector, the next band lies 0.04 eV higher. Among the states within 0.1 eV of the edge, that vertical distance falls to zero.", "Holes, whose edge lies at the zone-boundary point k = (0, 0, 0.5): 6.53 mₑ at 7° from a, 30.6 at 10° from b and 180 at 2° from the normal to the ab plane, with a harmonic mean of 15.7. Their density-of-states mass, with all bands and valleys, is 9.04 mₑ. At the edge's own wavevector, the next band lies 0.25 eV lower. Among the states within 0.1 eV of the edge, that vertical distance falls to about 0.04 eV.", "HSE06 puts the valence top at Γ, so the holes' masses may differ from these.", "A check of the slopes at some points suggests that the interpolation makes the electrons about 9% too heavy.", "The remaining notes are on the crystal's structure and ground state.", "Its volume ends 5% smaller than in the measured structure from which it began. The calculation leaves out thermal and zero-point expansion."], "on_the_method": {"known_error": "We have no test on crystals of molecules or on bands as narrow as its electrons' and holes', whose masses depend strongly on the functional, and whose real carriers often hop as small polarons."}}, "run_times": {"this_property": ["r²SCAN+rVV10 single point with band energies, 6 runs (72 atoms, 18 k-points): from 24 s (bands at 37 k-points) to 2.2 min (bands at 320 k-points) on 16 vCPUs (Intel Xeon), summing to 6.7 min.", "BoltzTraP2, band interpolation and Boltzmann transport (72 atoms, 8 bands, 207 irreducible k-points): 4 s on 4 vCPUs (AMD EPYC).", "Together these used 1.8 vCPU-hours."]}}